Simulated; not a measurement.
{"title": "GeH₃* → GeH₂* + H*, at the two atoms of one dimer (Ge–GeH₃ and Ge–H) on Ge(001)-2×1", "sort": "decomposition of an adsorbed fragment", "process": "epitaxy on Ge from the vapour, or its doping, pretreatment or contamination", "equation": "GeH₃* → GeH₂* + H*", "surface": "Ge(001)-2×1: rows of dimers, eight to a cell. It is clean but for the reacting site. The site is the two atoms of one dimer (Ge and Ge), of which the first bears GeH₃ and the second H. In the equation, * marks a group on the surface.", "series": [{"series": "decomposition of an adsorbed fragment, as the crystal changes (reaction: GeH₃* → GeH₂* + H*; face: (001)-2×1; cover of the other sites: none; site: the two atoms of one dimer; other atom's group: H)", "what_changes": "the crystal", "here": "Ge, at the two atoms of one dimer (Ge–GeH₃ and Ge–H)"}, {"series": "decomposition of an adsorbed fragment, as the reaction changes (crystal: Ge; face: (001)-2×1; cover of the other sites: none; site: the two atoms of one dimer; other atom's group: H)", "what_changes": "the reaction", "here": "GeH₃* → GeH₂* + H*, at the two atoms of one dimer (Ge–GeH₃ and Ge–H)"}, {"series": "decomposition of an adsorbed fragment, as the site changes (reaction: GeH₃* → GeH₂* + H*; crystal: Ge; face: (001)-2×1; cover of the other sites: none; other atom's group: H)", "what_changes": "the site", "here": "at the two atoms of one dimer (Ge–GeH₃ and Ge–H)"}, {"series": "decomposition of an adsorbed fragment, as the site's atoms change (reaction: GeH₃* → GeH₂* + H*; crystal: Ge; face: (001)-2×1; cover of the other sites: none; site: the two atoms of one dimer; other atom's group: H)", "what_changes": "the site's atoms", "here": "at the two atoms of one dimer (Ge–GeH₃ and Ge–H)"}, {"series": "decomposition of an adsorbed fragment, as the strain changes (reaction: GeH₃* → GeH₂* + H*; crystal: Ge; face: (001)-2×1; cover of the other sites: none; other atom's group: H; at the two atoms of one dimer (Ge–GeH₃ and Ge–H))", "what_changes": "the strain", "here": "none"}], "method": {"slab": "The slab has 7 atomic layers, and was built at the bulk's r²SCAN+rVV10 lattice constants. Its lowest two layers are held, as is the underside's ending of H. The top's reconstruction and cover were chosen, and weren't tested against others. For this record DFT relaxed all but the 64 held atoms of the slab's 149 (Ge₁₁₃H₃₆), in a periodic cell of 16.00 by 16.00 Å at 90° (2.56 nm²) that is 25 Å high.", "dft": "Plane-wave PAW DFT in our DFT code, with a cutoff of 510 eV (around which the plane waves fade out), the single k-point (0.25, 0.25), Gaussian smearing of 0.02 eV and a dipole correction. Structures were converged on r²SCAN+rVV10's own forces, to 0.03 eV/Å unless a doubt says otherwise, by our optimiser, in which a learned potential only chooses the next point. Each energy is then a single point with a search for lower electronic states, magnetic ones included. The values in HSE06-D3(BJ), rev-vdW-DF2 and RPBE are such single points on r²SCAN+rVV10's structures, and not those methods' own minima or saddles. RPBE has no dispersion term, so can put a state that dispersion binds, as it does a large adsorbed molecule, far too high.", "search": "Paths were searched with the potential PET-MAD (PET-MAD-S 1.6, learned from r²SCAN without spin), with D3(BJ) added. From 7 choices of reacting atoms it relaxed 112 poses with the bonds half made, tried to climb from 10 of them to saddles, and drove the bonds from 10 other starts, and found 7 paths, repeats included. The choices were of these sorts: the group's H moves to a surface Ge atom that is two bonds from its site, and its Ge atom bonds to a surface Ge atom that is bonded to its site; the group's H moves to a surface Ge atom that is two bonds from its site, and its Ge atom bonds to a surface Ge atom that is two bonds from its site; the group's H moves to a surface Ge atom that is three or more bonds from its site, and its Ge atom bonds to a surface Ge atom that is bonded to its site; the group's H moves to a surface Ge atom that is three or more bonds from its site, and its Ge atom bonds to a surface Ge atom that is two bonds from its site. 3 of the lowest paths were then tried in DFT. The record gives one that runs downhill from the gas if there is one, and otherwise the lowest, preferring those without side reactions. Each saddle has a negative curvature in DFT, and was followed down on both sides. A lower path, or another reaction altogether, may exist.", "zero_point_terms": "They are harmonic, from the vibrations of 13 atoms at and around the reacting bonds, with all the others held. Each is for r²SCAN+rVV10's own states, and needn't suit a method whose value is between others.", "warnings": "The optimiser's points go through the program's interface for dynamics, which can warn of a trajectory's energy whenever the search jumps to an unrelated structure. A real change of electronic state at a given structure shows against its single point, and is then listed as a doubt."}, "known_errors": ["This sort of step missed our check against measurements. Against a barrier that we estimated from the measured lifetime of SiH₃ on Si(001) and an assumed prefactor, with zero-point terms added and the lowest of our mechanisms, r²SCAN+rVV10 was 0.34 eV too low (36% of its size). On the same structures the error was 0.34 eV (37%) in HSE06-D3(BJ), 0.53 eV (56%) in rev-vdW-DF2, 0.40 eV (43%) in RPBE.", "In 94 random steps of this kind, a second search with two to four times the tries found a path more than 0.1 eV lower, or one with no barrier, in 6, where barriers averaged 1.0 eV. Six slower ones hadn't ended, and neither search can find a mechanism that wasn't among its routes.", "On our structures, mostly of non-metals, VASP's single points repeated 133 of r²SCAN+rVV10's barriers to 0.008 eV on average (1% of their mean size), and 159 reaction energies to 0.012 eV (1%). A finer k-mesh moved such values by under 0.01 eV on average (under 1%), and by 0.17 eV at most.", "Energies are electronic ones, extrapolated to no smearing, with no zero-point, thermal or entropy terms and no spin–orbit coupling. They hold for this slab and coverage, and the slab's size wasn't varied for this case."], "reacting_bonds": {"site_and_mechanism": "the group's H moves to a surface Ge atom that is three or more bonds from its site", "bonds_to_form": ["H147–Ge10"], "bonds_to_break": ["Ge146–H147"]}, "outcome": "One saddle was found on the path.", "values": [{"quantity": "barrier", "definition": "The energy of the saddle less that of the surface before the step.", "eV": null}, {"quantity": "reverse barrier", "definition": "The energy of the saddle less that of the path's end.", "eV": null}, {"quantity": "reaction energy", "definition": "The energy of the path's end less that of the surface before the step. It's negative where the step releases energy. The product is the minimum in which this path ends, and may not be the lowest.", "eV": {"r²SCAN+rVV10": 0.51, "HSE06-D3(BJ)": 0.58, "rev-vdW-DF2": 0.5, "RPBE": 0.71}, "agreement": "The slab's 3 methods with dispersion agree on the sign, and span 0.08 eV, or 16% of r²SCAN+rVV10's value. RPBE, without dispersion, has the same sign as r²SCAN+rVV10.", "zero_point_term_to_add_eV": {"r²SCAN+rVV10": -0.03}}, {"quantity": "reaction energy to the lowest product found", "definition": "The same equation's energy, to the lowest product of a separate search over sites and conformers, which was built by rule and relaxed by DFT. No path to that product was calculated. This case's series take this value. Its route or site, before it relaxed: the group's Ge atom bridges to a Ge atom of the next dimer along the row, and what it loses takes that dimer's other atom. In it Ge15 is bonded to Ge27, Ge16, Ge146 and Ge31; Ge16 is bonded to H147, Ge28, Ge32 and Ge15; Ge146 is bonded to H149, H148, Ge11 and Ge15; H147 is bonded to Ge16.", "eV": {"r²SCAN+rVV10": -0.41, "HSE06-D3(BJ)": -0.35, "rev-vdW-DF2": -0.25, "RPBE": -0.15}, "agreement": "The slab's 3 methods with dispersion agree on the sign, and span 0.16 eV, or 39% of r²SCAN+rVV10's value. RPBE, without dispersion, has the same sign as r²SCAN+rVV10."}], "notes": ["No rate is given, since the barrier or the vibrations that were calculated don't support one."], "states": {"about": "All of these are r²SCAN+rVV10's, unless a key names another method. An atom's number is its place in the cell, and a bonded neighbour is any atom within about 1.3 times the sum of the covalent radii, which at a saddle can be a mere contact. Energies count from the surface before the step, with any arriving gas far away. An imaginary wavenumber is from DFT's curvature along a direction that the optimiser's model gave, so its size is a lower limit. Stiff vibrations are the harmonic ones above 1300 cm⁻¹, of the atoms around the reacting bonds alone. Bader's charges are left out where their basins were doubtful, and on a slab with covalent bonds between like atoms, where their signs can mislead. Löwdin's are on another scale, and are too positive by the electrons that their orbitals miss, as their mean shows. A slab's gap and edges are those of the whole thin slab at its k-points, surface states and underside included, so they aren't the material's own. Those points omit Γ, so they can overstate even the slab's gap, and serve only to compare states. The dipole is the whole cell's, and is positive where its positive end is on top.", "in_order": [{"state": "the surface before the step", "is": "a minimum", "energy_eV": 0.0, "lengths_Å": {"H147–Ge10": 3.96, "Ge146–H147": 1.53}, "stiff_vibrations_per_cm": [2105, 2127, 2136], "bonded_neighbours_Å": {"Ge10": "Ge22 2.44, Ge26 2.44, Ge9 2.53", "Ge15": "Ge31 2.44, Ge27 2.44, Ge16 2.51", "Ge146": "H149 1.53, H148 1.53, H147 1.53, Ge11 2.42", "H147": "Ge146 1.53"}, "loewdin_charges_e": {"Ge10": 0.2, "Ge15": 0.2, "Ge146": 0.29, "H147": -0.04, "mean of all atoms": 0.03}, "gap_eV": {"r²SCAN+rVV10": 0.75, "HSE06-D3(BJ)": 1.1}, "band_edges_from_the_vacuum_eV": {"r²SCAN+rVV10": {"highest_filled": -5.11, "lowest_empty": -4.36}, "HSE06-D3(BJ)": {"highest_filled": -5.22, "lowest_empty": -4.11}}, "dipole_e_Å": -0.06}, {"state": "the path's start", "is": "a minimum", "energy_eV": 0.0, "lengths_Å": {"H147–Ge10": 4.04, "Ge146–H147": 1.53}}, {"state": "the saddle", "is": "a saddle", "energy_eV": 1.31, "lengths_Å": {"H147–Ge10": 1.63, "Ge146–H147": 2.45}, "angles_deg": {"Ge146–H147–Ge10": 130}, "imaginary_wavenumber_per_cm": 242, "stiff_vibrations_per_cm": [1487, 2008, 2051], "bonded_neighbours_Å": {"Ge10": "H147 1.63, Ge22 2.45, Ge26 2.45, Ge9 2.67", "Ge15": "Ge31 2.43, Ge27 2.46, Ge16 2.52", "Ge146": "H148 1.54, H149 1.55, Ge11 2.49", "H147": "Ge10 1.63"}, "loewdin_charges_e": {"Ge10": 0.08, "Ge15": 0.2, "Ge146": 0.33, "H147": -0.06, "mean of all atoms": 0.03}, "gap_eV": {"r²SCAN+rVV10": 0.41, "HSE06-D3(BJ)": 0.66}, "dipole_e_Å": -0.02}, {"state": "the path's end", "is": "a minimum", "energy_eV": 0.51, "lengths_Å": {"H147–Ge10": 1.55, "Ge146–H147": 4.11}, "stiff_vibrations_per_cm": [2002, 2071, 2118], "bonded_neighbours_Å": {"Ge10": "H147 1.55, Ge22 2.46, Ge26 2.46, Ge9 2.59", "Ge15": "Ge31 2.43, Ge27 2.47, Ge16 2.54", "Ge146": "H148 1.53, H149 1.53, Ge11 2.35, Ge27 2.60", "H147": "Ge10 1.55"}, "loewdin_charges_e": {"Ge10": 0.05, "Ge15": 0.2, "Ge146": 0.29, "H147": -0.04, "mean of all atoms": 0.03}, "gap_eV": {"r²SCAN+rVV10": 0.7, "HSE06-D3(BJ)": 1.03}, "dipole_e_Å": -0.02, "other_bonds_since_the_reactants": "Ge27–Ge146 formed"}]}, "structures": {"about": "Positions in Å of the reacting groups and the atoms that hold them, with the vacuum along +z. The slab is periodic in its plane, so two bonded atoms may be printed a cell apart. The minima and saddles are r²SCAN+rVV10's.", "the path's start": "Ge9 0.62 8.00 15.74; Ge10 3.02 8.00 14.92; Ge11 8.82 8.00 15.34; Ge15 9.04 12.04 14.94; Ge16 11.42 11.98 15.74; Ge22 3.91 5.87 14.13; Ge26 3.91 10.13 14.13; Ge27 8.10 9.97 14.05; Ge31 8.09 14.14 14.14; Ge146 7.77 8.00 17.51; H147 6.25 8.03 17.33; H148 8.21 9.22 18.31; H149 8.14 6.73 18.28", "the saddle": "Ge9 0.79 8.00 15.87; Ge10 3.40 8.01 15.30; Ge11 8.69 8.00 15.17; Ge15 9.04 12.09 14.91; Ge16 11.41 12.00 15.76; Ge22 3.91 5.93 14.11; Ge26 3.92 10.08 14.09; Ge27 8.08 10.06 13.92; Ge31 8.06 14.18 14.13; Ge146 6.80 8.82 16.57; H147 4.48 8.05 16.52; H148 6.00 9.90 15.84; H149 7.08 9.38 17.99", "the path's end": "Ge9 0.65 8.00 15.81; Ge10 3.20 8.01 15.36; Ge11 8.99 7.91 15.20; Ge15 9.06 12.14 14.89; Ge16 11.45 12.00 15.75; Ge22 3.86 5.96 14.17; Ge26 3.87 10.06 14.17; Ge27 8.08 10.08 13.93; Ge31 8.05 14.21 14.13; Ge146 7.74 9.47 16.43; H147 3.91 8.01 16.74; H148 6.22 9.50 16.54; H149 8.45 10.53 17.28"}, "run_times": ["relaxations with the learned potential PET-MAD and D3(BJ) (149 atoms): 31 s on 8 vCPUs (Intel Xeon).", "r²SCAN+rVV10 relaxation in our DFT code, with the learned potential PET-MAD choosing the steps, 11 runs (149 to 151 atoms): 142 to 1,075 s each on 16 vCPUs (AMD EPYC, Intel Xeon).", "r²SCAN+rVV10 single point in our DFT code, with a search for lower electronic states, 13 runs (149 atoms): 226 to 860 s each on 16 vCPUs (AMD EPYC, Intel Xeon, Intel Xeon 6975P-C).", "search for the step's paths with the learned potential PET-MAD and D3(BJ) (149 atoms): 5,467 s on 16 vCPUs (AMD EPYC).", "r²SCAN+rVV10 search for saddles and their ends in our DFT code, with the learned potential PET-MAD choosing the steps (149 atoms): 54,514 s on 16 vCPUs (Intel Xeon).", "rev-vdW-DF2 single point in our DFT code, with a search for lower electronic states, 3 runs (149 atoms): 178 to 190 s each on 16 vCPUs (AMD EPYC, Intel Xeon).", "RPBE single point in our DFT code, with a search for lower electronic states, 3 runs (149 atoms): 161 to 365 s each on 16 vCPUs (AMD EPYC, Intel Xeon).", "HSE06-D3(BJ) single point in our DFT code, with a search for lower electronic states, 3 runs (149 atoms): 36 to 46 s each on one H100.", "rev-vdW-DF2 single points on 2 structures in our DFT code, with a search for lower electronic states (149 atoms): 932 s on 16 vCPUs (Intel Xeon).", "RPBE single points on 2 structures in our DFT code, with a search for lower electronic states (149 atoms): 629 s on 16 vCPUs (Intel Xeon).", "HSE06-D3(BJ) single points on 2 structures in our DFT code, with a search for lower electronic states (149 atoms): 83 s on one H100.", "r²SCAN+rVV10 force constants by finite differences in our DFT code, 4 runs (149 atoms): 2,059 to 5,461 s each on 16 vCPUs (AMD EPYC, Intel Xeon).", "search for the lowest product with the learned potential PET-MAD and D3(BJ) (149 atoms): 639 s on 16 vCPUs (AMD EPYC)."]}